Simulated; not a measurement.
{"formula": "FeTaNb2Se10", "space_group": "Pm", "property": "plasma frequency and Fermi velocity", "method": {"name": "r²SCAN+rVV10", "program": "The DFT code and BoltzTraP2 26.3.1", "known_error": "In our tests on 28 metals, its plasma frequencies missed the measured ones by 13% in the median and were mostly too high, most of all in the magnets Fe and FeSn, at 1.7 and 2.6 times the measured."}, "notes": ["BoltzTraP2 interpolated the bands from 1376 irreducible k-points. The sums over the Fermi surface are at 300 K, without spin–orbit coupling. The plasma frequency is Drude's, unscreened. All electrons are taken to have one mean free path λ, which isn't calculated. Correlations that make electrons heavier are left out.", "These are the figures of the magnetic order that is given, and can change much with that order.", "The remaining notes are on the crystal's structure and ground state.", "Without a U, r²SCAN+rVV10 can turn an insulating sulfide or selenide with moments into a metal, as r²SCAN did GaV₄S₈ in our tests, though most such metals had no gap in HSE06 either.", "r²SCAN+rVV10 can give a metal moments that are too large, or that the real one lacks, and can choose the wrong order."], "caution": "Some of these results are doubtful; see the notes after them.", "values": {"plasma_frequency_eV": 1.54, "rms_fermi_velocity_1e5_m_per_s": 2.62, "resistivity_times_mean_free_path_1e-16_ohm_m2": 59.3, "lowest_plasma_frequency_eV": 0.4, "highest_plasma_frequency_eV": 2.53, "resistivity_times_mean_free_path_along_best_axis_1e-16_ohm_m2": 22.4, "resistivity_times_mean_free_path_along_worst_axis_1e-16_ohm_m2": 628, "spin_polarisation_of_current_percent": 20}, "structure": {"cell": {"a": 9.218, "b": 3.503, "c": 10.546, "beta": 114.74}, "sites": [["Fe", "1a", 0, 0, 0], ["Ta", "1b", 0.0906, 0.5, 0.8245], ["Nb", "1a", 0.2738, 0, 0.5553], ["Nb", "1b", 0.8328, 0.5, 0.279], ["Se", "1a", 0.048, 0, 0.2859], ["Se", "1a", 0.3046, 0, 0.8248], ["Se", "1a", 0.6013, 0, 0.1503], ["Se", "1a", 0.7081, 0, 0.3962], ["Se", "1a", 0.8706, 0, 0.7367], ["Se", "1b", 0.0586, 0.5, 0.5509], ["Se", "1b", 0.2084, 0.5, 0.0813], ["Se", "1b", 0.3902, 0.5, 0.4326], ["Se", "1b", 0.5096, 0.5, 0.6772], ["Se", "1b", 0.8074, 0.5, 1.0088]], "relaxed_in": "r²SCAN+rVV10", "starting_structure": "a calculated one from the Materials Project"}, "ground_state": {"method": "r²SCAN+rVV10", "program": "dft", "energy_above_hull_meV_per_atom": 15, "magnetic_order": "ferromagnetic", "kind_of_order_is_decided_in_this_method": false}, "notes_on_the_results": {"notes": ["The plasma frequency is 2.53 eV along b, 0.75 at 5° from a and 0.40 at 5° from the normal to the ab plane, with a root mean square of 1.54.", "The resistivity times λ is 22.4 × 10⁻¹⁶ Ω m² along b, 228 at 10° from a and 628 at 10° from the normal to the ab plane, with a harmonic mean of 59.3.", "The mean plasma frequency is 1.19 eV for the majority spin and 0.98 eV for the minority spin, which add in squares. In these sums the two spins have 0.20 and 0.09 states per eV and atom, with root-mean-square velocities of 2.46 and 2.92 × 10⁵ m/s. With one relaxation time, the current's spin polarisation is 20%, in favour of the majority spin.", "Its free electrons move almost only along one direction. Such a metal often opens a gap by a Peierls distortion, which needs a larger cell or less symmetry than the relaxation allows.", "The remaining notes are on the crystal's structure and ground state.", "The magnetic order is undecided, since the lowest states are too close to rank with confidence."]}, "run_times": {"this_property": ["r²SCAN+rVV10 single point with band energies, 9 runs (14 atoms, 280 k-points, spin-polarised): from 68 s (bands at 78 k-points) to 3.2 min (bands at 320 k-points) on 16 vCPUs (AMD EPYC), summing to 20 min.", "BoltzTraP2, band interpolation and Boltzmann transport, 4 runs (14 atoms, 10 bands): from 2 s (78 irreducible k-points) to 10 s (1,376 irreducible k-points) on 4 vCPUs (AMD EPYC), summing to 18 s.", "Together these used 5.5 vCPU-hours."]}}